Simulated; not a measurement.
{"formula": "HfZrRh2Sb2", "space_group": "R3m", "property": "effective masses", "method": {"name": "r²SCAN without spin–orbit coupling or phonons, as the bare bands' conductivity masses, averaged over each edge's carriers at 300 K", "program": "The DFT code and BoltzTraP2 26.3.1", "known_error": "We have no test on the edges of a gap that may lie between d levels, whose masses depend strongly on the functional."}, "notes": ["A carrier's mass is the harmonic mean over directions.", "The distance to the next band is the least at one k-point, among the states within 0.1 eV of the edge.", "Spin–orbit coupling on its heavy atoms can change the masses markedly.", "Spin–orbit coupling splits a degenerate valence top, and can make the holes' density-of-states mass lighter.", "Coordinates of k are in the reciprocal axes of the conventional cell.", "The remaining notes are on the crystal's structure and ground state.", "The gap in r²SCAN is typically 20 to 30% too narrow, by our tests."], "structure": {"cell": {"a": 4.441, "c": 21.761}, "sites": [["Hf", "3a", 0, 0, 0], ["Zr", "3a", 0, 0, 0.4999], ["Rh", "3a", 0, 0, 0.1245], ["Rh", "3a", 0, 0, 0.6254], ["Sb", "3a", 0, 0, 0.2504], ["Sb", "3a", 0, 0, 0.7496]], "relaxed_in": "r²SCAN", "starting_structure": "a calculated one from the Alexandria database"}, "values": {"electron_mass_mₑ": 1.4, "electron_masses_by_direction_mₑ": {"in the ab plane": 1.4, "along c": 1.4}, "electron_density_of_states_mass_mₑ": 3.5, "effective_density_of_conduction_states_at_300_K_per_cm3": 1.7e+20, "conduction_bottom_at": "zone-boundary point k = (0, 0.5, 1)", "distance_to_the_next_conduction_band_eV": 0.32, "hole_mass_mₑ": 0.54, "hole_masses_by_direction_mₑ": {"in the ab plane": 0.52, "along c": 0.56}, "hole_density_of_states_mass_mₑ": 1.7, "effective_density_of_valence_states_at_300_K_per_cm3": 5.6e+19, "valence_top_at": "Γ", "distance_to_the_next_valence_band_eV": 0.0}, "ground_state": {"method": "r²SCAN", "program": "dft", "energy_above_hull_meV_per_atom": 0, "magnetic_order": "none"}, "notes_on_the_results": {"notes": ["Three bands meet at the valence top."]}, "run_times": {"this_property": ["r²SCAN single point with band energies, 4 runs (6 atoms, 108 k-points): from 20 s (bands at 58 k-points) to 37 s (bands at 253 k-points) on 4 vCPUs, summing to 1.9 min.", "r²SCAN single point with band energies, 2 runs (6 atoms, 108 k-points, bands at 320 k-points): 12 to 13 s each on 16 vCPUs (AMD EPYC).", "BoltzTraP2, band interpolation and Boltzmann transport (6 atoms, 7 bands, 821 irreducible k-points): 74 s on 4 vCPUs (AMD EPYC).", "Together these used 19 vCPU-minutes."]}}